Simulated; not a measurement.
{"formula": "Pd2TeO6", "space_group": "P4_2/mnm", "property": "Bader charges", "method": {"name": "r²SCAN, with Bader's analysis of the density", "program": "our DFT code", "known_error": "In our tests on over 100 crystals, our DFT code's and VASP's mean charges of an element differed by 0.01 e in the median, and by about 0.3 e at most, in perchlorates, where our DFT code's match a calculation with all the electrons."}, "notes": ["A Bader charge is not an oxidation state: in a salt it's usually smaller, and in an alloy it also counts how the atoms share the space.", "Our own script averages the atoms' charges, and gives any maximum of the density on a bond between two like atoms of a non-metal or metalloid to those atoms.", "Electrons between the atoms, as in an electride, count as an atom's unless the density has a maximum there.", "The values leave out spin–orbit coupling."], "caution": "The crystal's structure or ground state is in some doubt; see the notes after the results.", "values": {"mean_charges_e": {"Pd": 1.41, "Te": 3.11, "O": -0.99}, "mean_basin_volumes_Å3": {"Pd": 11.8, "Te": 10.1, "O": 11.6}}, "structure": {"cell": {"a": 4.662, "c": 9.498}, "sites": [["Pd", "4e", 0, 0, 0.332], ["Te", "2a", 0, 0, 0], ["O", "4f", 0.3022, 0.3022, 0], ["O", "8j", 0.3085, 0.3085, 0.3375]], "relaxed_in": "r²SCAN", "starting_structure": "a calculated one from the Alexandria database"}, "ground_state": {"method": "r²SCAN", "program": "our DFT code", "energy_above_hull_meV_per_atom": 8, "magnetic_order": "none"}, "notes_on_the_results": {"notes": ["The remaining notes are on the crystal's structure and ground state.", "The ground state's bands, in r²SCAN, touch or overlap only slightly, and that functional can close a real gap."]}, "run_times": {"this_property": ["Our DFT code, r²SCAN single point with Bader charges (18 atoms, 432 k-points): 27 s on 4 vCPUs (AMD EPYC)."]}}